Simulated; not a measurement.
{"property": "XPS core-level shifts at a defect", "host": "α-quartz SiO₂", "formula": "SiO2", "space_group": "P3_221", "defect": "Ga on a site of Si", "symbol": "Ga_Si(-1)", "charge": -1, "series": ["Core-level shifts of the host's atoms around a guest on a site of Si in α-quartz SiO₂"], "method": "Every value is calculated by DFT, and not measured, in the plane-wave PAW program VASP 6.6.1. The cell has 144 sites, on a lattice from r²SCAN in our DFT code, with one mean-value k-point, a cutoff of 410 eV, a finer grid for the density than usual and the PAW files Ga_d_GW, O and Si_GW. The start is the lowest state of this charge in an earlier search of many sites, shapes and spins, in r²SCAN and HSE06. Its relaxation is in the meta-GGA r²SCAN, as a closed shell. That state's bonds, charges and core levels are used to choose at most three atoms, within 5.5 Å of the defect. On that structure, r²SCAN, the screened hybrid HSE06 and the GGA PBEsol give each one's binding energy as the difference of two total energies (ΔSCF), without and with a whole core hole. Its electron leaves the cell, the valence electrons relax, and the atoms and the other core electrons are held. The hole has no spin, and there is no spin–orbit coupling. Such an energy holds a constant of the PAW file, so only its shift is given, from a reference in the same supercell. Our own code aligns each cell with the perfect one by its far atoms' core levels, and takes out the potential of a charged defect's images, as Kumagai and Oba's point charges (Phys. Rev. B 89, 195205) in the crystal's calculated static permittivity. Bader charges are from critic2, with the smooth valence density summed in the whole density's basins, so they can differ from all-electron ones. The warm-ups start from neutral atoms' density, which in a charged cell draws a harmless warning from VASP's mixer (BRMIX).", "definitions": "A positive shift is to a higher binding energy. It's that between two peaks of one sample, with one Fermi level, in the limit of few defects. A defect that moves the Fermi level also moves all the peaks together, which isn't counted. A charged defect's own potential is counted, with no screening by free carriers or by a nearby defect of the other sign. The initial-state part is from the Kohn–Sham core level in the ground state, and the screening part is the rest, which is negative where the electrons screen the hole better than at the reference. The final state is the one that an SCF with a closed shell reached, and there are no satellites, widths or intensities. Few atoms lie beside a dilute defect, so a shift doesn't show that its peak could be seen. A small v is a vacancy.", "lab_check": "This method missed its lab check, whose mark was a mean miss of 25%. On 36 shifts of a host's atom with one or two known bonds changed, r²SCAN's mean miss was 0.63 eV, or 56% of the measured shifts' mean size (59% in HSE06 and 52% in PBEsol). Of the 34 that were measured at 0.3 eV or more, it gave 33 the right sign and 1 almost no shift, but it gave the smaller shift of Si–H in silicon the wrong sign. All are lines of O, C, Si, Ge or As, so no metal's line was checked, and none was measured at a lone defect in a bulk crystal. They are of the same bond at a surface, at an interface or in a film, where its strain, screening and charge differ. Our shift was too large in 13 of the 14 where our defect was charged (mostly O–H), and too small in 15 of the 22 where it was neutral. On 6 shifts between two forms of a guest, mostly in heavily doped or implanted samples, r²SCAN's mean miss was 2.55 eV (89%), with every sign right. Most of that miss is from two shifts in SiO₂ between forms of opposite charge, which it made about 2.5 times too large.", "known_error": "In our tests in r²SCAN, a cell about twice as large moved 35 shifts at 16 charged defects by a mean 0.02 eV (1.5% of their mean size) and at most 0.08, and 12 shifts at 6 neutral ones by a mean 0.04 eV (6%) and at most 0.15, at a deep defect in silicon. A cutoff of 600 eV with harder PAW files for the light elements moved 20 shifts by a mean 0.01 eV (0.7%). Like atoms' core levels in the perfect cells differ by up to 0.04 eV, and mostly by under 0.01, so a shift of under 0.1 eV means little. Searching 61 defects again, with three times the random moves, found a lower state at 7 of their 183 stable charges (4%).", "notes": ["Ga's own line isn't given, as this defect is the reference for Ga's other forms in this crystal.", "In our tests on a few gas molecules, the frozen core of this PAW file for Si made Si 2p shifts about 10% larger than all-electron ΔSCF's in PySCF with bonds to F or Cl, and about 20% with bonds to O."], "lines": [{"line": "O 1s", "atom": "O5", "which": "the O whose bonds the defect changes most, or one of several such, which is on or near a site of its own, 1.8 Å from the nearest part of the defect", "neighbours_in_r²SCAN": "1 Si at 1.58 Å and 1 Ga at 1.82 Å", "Bader_charge_in_r²SCAN_e": -1.5, "against": "the line of O in the perfect crystal", "shift_eV": {"r²SCAN": -2.35, "HSE06": -2.35, "PBEsol": -2.26}, "agreement_between_methods": "The three methods agree on the sign. They span 0.09 eV, or 4% of their mean size.", "parts_in_r²SCAN_eV": {"initial_state": -1.94, "screening": -0.41}, "alignment_and_images_included_in_r²SCAN_eV": -0.73, "reference_sites_in_r²SCAN": [{"neighbours": "2 Si at 1.61 to 1.62 Å", "Bader_charge_e": -1.63}]}, {"line": "Si 2p", "atom": "Si8", "which": "of the Si at and around the defect, the one with the largest initial-state shift, which is on or near a site of its own, 3.1 Å from the nearest part of the defect", "neighbours_in_r²SCAN": "4 O at 1.58 to 1.63 Å", "Bader_charge_in_r²SCAN_e": 3.25, "against": "the line of Si in the perfect crystal", "shift_eV": {"r²SCAN": -1.37, "HSE06": -1.38, "PBEsol": -1.34}, "agreement_between_methods": "The three methods agree on the sign. They span 0.04 eV, or 3% of their mean size.", "parts_in_r²SCAN_eV": {"initial_state": -1.32, "screening": -0.05}, "alignment_and_images_included_in_r²SCAN_eV": -0.71, "reference_sites_in_r²SCAN": [{"neighbours": "4 O at 1.61 to 1.62 Å", "Bader_charge_e": 3.26}]}], "structure_in_r²SCAN": {"shape": "One Ga lies on a 4-fold site of Si, with 4 O at 1.81 to 1.82 Å.", "largest_force_eV_per_Å": 0.03, "triplet_above_the_closed_shell_at_this_structure_and_k_point_eV": 6.53, "nearest_and_most_shifted_atoms": {"columns": "atom, x, y and z (Å from the defect's middle), Bader charge (e), and initial-state shift (eV; O 1s and Si 2p) from its own site in the perfect crystal, or for one of the defect's own atoms from its reference", "rows": ["Ga1 0.000 0.000 0.000 +2.00 –", "O2 -0.648 1.584 -0.583 -1.50 -1.92", "O3 1.695 0.256 0.575 -1.50 -1.92", "O4 -0.058 -1.194 -1.366 -1.50 -1.94", "O5 -0.998 -0.653 1.369 -1.50 -1.94", "Si6 2.506 -0.339 1.798 +3.24 -1.30", "Si7 -1.563 1.997 -1.806 +3.24 -1.31", "Si8 -2.477 -0.371 1.851 +3.25 -1.32", "Si9 0.922 -2.339 -1.839 +3.25 -1.31", "O10 1.900 -1.721 2.401 -1.63 -0.87", "O11 -3.463 0.134 0.652 -1.63 -0.89", "O12 1.866 -2.927 -0.643 -1.63 -0.88", "O13 -2.473 0.797 -2.416 -1.63 -0.87", "O14 -0.606 2.524 2.428 -1.63 -0.73", "O15 2.521 0.715 -2.456 -1.63 -0.72", "O16 -2.516 0.773 3.018 -1.63 -0.89"]}, "primitive_cell_Å": ["4.9192 0.0000 0.0000", "-2.4596 4.2602 0.0000", "0.0000 0.0000 5.4160"], "supercell_matrix": [[-2, 1, 0], [-2, -3, 0], [2, 1, 2]], "nearest_image_Å": 13}, "run_times": ["r²SCAN relaxation in VASP, with core levels and a triplet's single point (144 atoms): 1,478 s on 16 vCPUs (AMD EPYC).", "r²SCAN relaxation of the perfect cell in VASP, with core levels (144 atoms): 308 s on 16 vCPUs (AMD EPYC).", "r²SCAN single point in VASP, and its Bader charges in critic2, 2 runs (144 atoms): 293 to 444 s each on 16 vCPUs (AMD EPYC).", "r²SCAN single points without a core hole and with each, in VASP, from a semilocal warm-up, 3 runs (144 atoms): 460 to 672 s each on 16 vCPUs (AMD EPYC, Intel Xeon).", "HSE06 single point without a core hole, in VASP, from a semilocal warm-up, 2 runs (144 atoms): 655 to 909 s each on 16 vCPUs (AMD EPYC, Intel Xeon).", "HSE06 single point with a core hole, in VASP, from a semilocal warm-up, 4 runs (144 atoms): 628 to 1,145 s each on 16 vCPUs (AMD EPYC).", "PBEsol single points without a core hole and with each, in VASP, from a semilocal warm-up, 3 runs (144 atoms): 142 to 377 s each on 16 vCPUs (AMD EPYC).", "PBEsol single point without a core hole, in VASP, from a semilocal warm-up (144 atoms): 79 s on 16 vCPUs (Intel Xeon)."]}